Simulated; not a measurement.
{"formula": "PtTeBr2", "space_group": "P-1", "property": "electric field gradients and quadrupole couplings", "method": {"name": "r²SCAN+rVV10", "program": "dft", "known_error": "In our tests on 74 crystals, 83 quadrupole couplings of various elements lay typically 10% from the measured ones, and within 25% four times in five, though small ones can be far off."}, "notes": ["The gradients are for atoms at rest. Vzz is the tensor's principal value of largest size. A coupling is the size of eQVzz/h, for the isotope's tabulated quadrupole moment Q (Stone, IAEA, INDC(NDS)-0833, 2021). A site's number counts its element's sites in the structure's order.", "Spin–orbit coupling is left out, which can move the gradients at and beside Pt and Te. In our tests it moved some heavy elements' by next to nothing, and Bi's in Bi₂Se₃ by over half."], "caution": "The crystal's structure or ground state is in some doubt; see the notes after the results.", "structure": {"cell": {"a": 4.01, "b": 6.893, "c": 8.192, "alpha": 72.47, "beta": 84.85, "gamma": 84.32}, "sites": [["Pt", "2i", 0.2262, 0.2445, 0.4967], ["Te", "2i", 0.3099, 0.9891, 0.3215], ["Br", "2i", 0.1777, 0.4796, 0.6891], ["Br", "2i", 0.3057, 0.7855, 0.9368]], "relaxed_in": "r²SCAN+rVV10", "starting_structure": "a calculated one from the Open Quantum Materials Database"}, "values": {"sites": {"Pt": {"Vzz_1e21_V_per_m2": null}, "Te": {"Vzz_1e21_V_per_m2": 49.9, "asymmetry": 0.37}, "Br1": {"Vzz_1e21_V_per_m2": -24.4, "asymmetry": 0.74, "Vzz_axis": "at 87° to its shortest bond (to Pt)", "isotope": "79Br", "quadrupole_coupling_size_MHz": 182, "highest_NQR_line_MHz": 99.0}, "Br2": {"Vzz_1e21_V_per_m2": 42.8, "asymmetry": 0.22, "Vzz_axis": "towards a neighbouring Te", "isotope": "79Br", "quadrupole_coupling_size_MHz": 320, "highest_NQR_line_MHz": 161}}}, "ground_state": {"method": "r²SCAN+rVV10", "program": "dft", "energy_above_hull_meV_per_atom": 3, "magnetic_order": "none"}, "notes_on_the_results": {"notes": ["In 10²¹ V/m², Vzz comes out as +13.5 (asymmetry 0.57) at Pt. That isn't given as a value, since it's what is left of large parts that cancel, on which our codes have disagreed.", "By Löwdin's projections, Br1's p orbital along the axis of Vzz holds 1.91 electrons, and the two across it 1.70 each on average; Br2's p orbital along the axis of Vzz holds 1.50 electrons, and the two across it 1.91 each on average. These counts move charge from anions to cations, so they compare only between sites with like neighbours, and to about 0.03 electron. In our tests such counts followed large changes of a gradient, but not always those of about 10%.", "The remaining notes are on the crystal's structure and ground state.", "In our tests on compounds of Rh, Ir, Pd, Pt or Au with oxygen or a halogen, so narrow a gap in r²SCAN+rVV10 was typically 45 to 65% narrower than HSE06's, which may itself be too wide."]}, "run_times": {"this_property": ["r²SCAN+rVV10 single point with electric field gradients (8 atoms, 192 k-points): 13 s on 16 vCPUs (Intel Xeon).", "r²SCAN+rVV10 single point (8 atoms, 192 k-points): 15 s on 16 vCPUs (Intel Xeon).", "Together these used 7.5 vCPU-minutes."]}}